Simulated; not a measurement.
{"formula": "Li2Ti3O7", "space_group": "P2_1/m", "property": "relaxed structure and formation energy", "method": {"name": "r²SCAN", "program": "dft", "known_error": "On oxides and halides in our tests, it missed measured formation enthalpies by 0.07 eV per atom and volumes by 1% on average. Its competing phases and elements may have used any of our builds. Put on one zero, their energies agreed within 0.13 meV per atom in nine of ten, but about one magnetic run in fifty ended in another state."}, "notes": ["A learned potential took the relaxation's first steps, and DFT finished it. No distortion of lower symmetry was looked for, except any that an order of spins or orbitals brings, so the crystal may be unstable against one.", "The hull is built from a list of measured and predicted phases of these elements, in the same method. Most of those were relaxed by a learned potential and then loosely by DFT, which in a few left the potential's cell as it was.", "In our tests the cohesive energies of 22 transition metals missed by 0.4 eV per atom on average, and a compound carries its elements' errors in proportion.", "A label such as Li1 counts that element's sites, in the structure's order.", "The formation energy is relative to bcc Li, ω-Ti (lower in r²SCAN than its usual form) and O₂ molecules.", "The relaxed crystal is itself among the listed phases, one from the Materials Project.", "In a wide-gap oxide of Ti, V, Nb, Ta, Mo or W, the gap in r²SCAN is typically 0 to 15% below the measured edge of absorption, by our tests."], "values": {"formation_energy_eV_per_atom": -3.079, "energy_above_hull_meV_per_atom": 20, "cohesive_energy_eV_per_atom": 6.17, "band_gap_eV": 3.55, "gap_is_direct": false, "least_direct_gap_eV": 3.57, "density_g_per_cm3": 3.43, "volume_Å3_per_atom": 10.87, "magnetic_order": "none", "dimensions_of_bonding": 3, "is_polar": false, "nearest_neighbours_Å": {"Ti–O": 1.75, "Li–O": 1.95}, "neighbours": {"Li1": "5 O (4 at 1.95 to 2.04 and 1 at 2.46 Å) [distorted LiO₅ trigonal bipyramid]", "Li2": "4 O (1 at 1.95, 1 at 1.96 and 2 at 2.15 Å) [LiO₄, with angles of 85, 101, 118 and 120°]", "Ti1 and Ti3": "6 O (5 at 1.75 to 2.02 and 1 at 2.26 to 2.29 Å) [TiO₆ octahedron, uneven bonds, angles 75 to 106°]", "Ti2": "6 O at 1.78 to 2.19 Å [TiO₆ octahedron, uneven bonds, angles 77 to 106°]", "O1": "1 Ti at 1.77 Å and 4 Li (1 at 1.95, 2 at 2.00 and 1 at 2.04 Å)", "O2": "2 Ti at 1.78 and 2.02 Å and 1 Li at 1.96 Å", "O3": "2 Ti at 1.87 and 1.99 Å and 3 Li (2 at 2.15 and 1 at 2.46 Å)", "O4": "2 Ti at 1.75 and 1.98 Å and 1 Li at 1.95 Å", "O5": "4 Ti (2 at 1.94, 1 at 2.17 and 1 at 2.26 Å)", "O6": "4 Ti (2 at 1.94, 1 at 2.19 and 1 at 2.29 Å, the nearest two 148° apart)", "O7": "3 Ti (2 at 1.94 and 1 at 2.01 Å)"}, "shortest_distances_of_other_pairs_Å": {"Li–Li": 2.7, "Li–Ti": 2.79, "Ti–Ti": 3.09}, "lowest_mixture_of_other_formulas": [{"formula": "TiO2", "space_group": "I4_1/amd", "share_of_atoms": 0.5, "formation_energy_eV_per_atom": -3.326, "structure_is_from": "the Materials Project"}, {"formula": "Li2TiO3", "space_group": "C2/c", "share_of_atoms": 0.5, "formation_energy_eV_per_atom": -2.871, "structure_is_from": "the Materials Project"}], "energy_above_that_mixture_meV_per_atom": 20}, "structure": {"cell": {"a": 7.535, "b": 3.727, "c": 9.363, "beta": 97.35}, "sites": [["Li", "2e", 0.0741, 0.25, 0.0939], ["Li", "2e", 0.9004, 0.25, 0.6751], ["Ti", "2e", 0.2345, 0.25, 0.8416], ["Ti", "2e", 0.3348, 0.25, 0.5322], ["Ti", "2e", 0.4473, 0.25, 0.2211], ["O", "2e", 0.0093, 0.25, 0.8756], ["O", "2e", 0.1465, 0.25, 0.6291], ["O", "2e", 0.2432, 0.25, 0.3366], ["O", "2e", 0.3207, 0.25, 0.051], ["O", "2e", 0.4929, 0.25, 0.7425], ["O", "2e", 0.5944, 0.25, 0.4513], ["O", "2e", 0.6957, 0.25, 0.1641]], "relaxed_in": "r²SCAN", "before_relaxation": {"source": "a calculated one from the Materials Project", "space_group": "P2_1/m", "cell": {"a": 7.53, "b": 3.736, "c": 9.356, "beta": 97.49}, "sites": [["Li", "2e", 0.0748, 0.25, 0.0947], ["Li", "2e", 0.9003, 0.25, 0.6743], ["Ti", "2e", 0.2339, 0.25, 0.8414], ["Ti", "2e", 0.3347, 0.25, 0.532], ["Ti", "2e", 0.4481, 0.25, 0.2216], ["O", "2e", 0.0075, 0.25, 0.8755], ["O", "2e", 0.1447, 0.25, 0.628], ["O", "2e", 0.2424, 0.25, 0.3356], ["O", "2e", 0.3209, 0.25, 0.0501], ["O", "2e", 0.4922, 0.25, 0.7423], ["O", "2e", 0.5943, 0.25, 0.4515], ["O", "2e", 0.6966, 0.25, 0.1651]]}}, "notes_on_the_results": {"notes": ["Through its 5 O, Li1 shares edges with 4 Li and 2 Ti, and corners with 3 Li (Li–O–Li 138 to 169°) and 3 Ti. Through its 4 O, Li2 shares edges with 2 Li and 1 Ti, and corners with 3 Li (Li–O–Li 120 to 169°) and 5 Ti. Through its 6 O, Ti1 shares edges with 2 Li and 3 Ti, and corners with 2 Li and 3 Ti (Ti–O–Ti 148 to 166°). Through its 6 O, Ti2 shares edges with 6 Ti, and corners with 4 Li and 2 Ti (Ti–O–Ti 148°). Through its 6 O, Ti3 shares edges with 1 Li and 5 Ti, and corners with 2 Li and 3 Ti (Ti–O–Ti 148 to 166°).", "The TiO₂ in the mixture lies 14 meV per atom below its usual form, which is in space group P4_2/mnm (COD 9001681).", "Learned potentials relaxed some other structures of this formula and put them higher, and DFT didn't calculate them, so one may still be lower. Of those with another symmetry than this one, the nearest is in space group C2/c, and is estimated to lie about 40 meV per atom higher.", "No moments survive from a start with parallel spins.", "The band gap is indirect, from a point near k = (0.48, 0.41, −0.46) to Γ. The least direct gap lies at Γ. Here k is in the reciprocal axes of the conventional cell."]}, "run_times": {"relaxation_and_ground_state": ["The learned potential PET-MAD, first guess at the structure, which DFT may not use (24 atoms): 13 s on 4 vCPUs (AMD EPYC).", "r²SCAN single point (24 atoms, 36 k-points, spin-polarised): 19 s on 4 vCPUs (AMD EPYC).", "r²SCAN single point (24 atoms, 140 k-points): 9 s on 16 vCPUs (AMD EPYC).", "r²SCAN relaxation (24 atoms, 36 k-points, 6 steps): 10 s on 16 vCPUs (AMD EPYC).", "r²SCAN single point with band energies, 2 runs (24 atoms, 36 k-points): 9 s (bands at 45 k-points) and 11 s (bands at 101 k-points) on 16 vCPUs (AMD EPYC).", "r²SCAN single point with band energies (24 atoms, 36 k-points, bands at 15 k-points): 14 s on 4 vCPUs (AMD EPYC).", "Together these used 13 vCPU-minutes."]}}